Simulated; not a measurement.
{"formula": "ZnS", "space_group": "P6_3mc", "property": "doping limits", "method": {"name": "r²SCAN supercells of the charged native defects, at one k-point, corrected for their size, and set against HSE06's band edges, with the energies of some that come near setting a limit from a larger supercell of 96 atoms", "program": "VASP 6.6.1, with our DFT code for the band edges and the permittivity, and pydefect 0.10.1 for the correction", "known_error": "Where two crystals' limits differed by 0.75 eV or more, the one with the lower value had reached the higher measured carrier density in 26 of 26 p-type pairs, mostly against three oxides, and 36 of 47 n-type ones, and in wide gaps the limits can be too hopeful by 0.7 eV or more."}, "notes": ["The limits are from vacancies of Zn and S; interstitial Zn and S; the antisites S on Zn and Zn on S. Net charges are in brackets, with any spin. With its electrons paired, each is taken at its usual charges, or, if it has none, at growing charges of both signs, up to one that is too great for it, and beyond 4 only as far as its ions' full charges lead. Unpaired electrons are tried where one of those states has a level for them. A listed state needn't be the defect's stable one anywhere in the gap, and at a high charge may include carriers that the host traps beside it. The supercell has 48 atoms, and its images lie 9.8 Å apart. There, at one mean-value k-point, away from Γ, VASP relaxed 32 defect structures with PBEsol, and then, with r²SCAN, each defect's best at each charge that it held. A relaxation stops, often at its first step in the second functional, once it is predicted to gain under 4 meV more in the first or 8 meV in the second, and that gain is counted. One that runs out of steps may have up to 50 meV left. The size correction (after Kumagai and Oba) uses a static permittivity of 8.2 to 8.8 by axis.", "A limit is the Fermi level at which the first of these native defects costs nothing, and says nothing of whether a dopant dissolves or is shallow.", "The remaining notes are on the crystal's structure and ground state.", "The gap in r²SCAN is typically 20 to 30% too narrow, by our tests."], "caution": "Some of these results are doubtful; see the notes after them.", "values": {"host_band_gap_eV": 3.44, "p_type_limit_above_valence_band_eV": -0.45, "n_type_limit_below_conduction_band_eV": 0.2, "growth_for_these_limits": "the best for each doping"}, "structure": {"cell": {"a": 3.806, "c": 6.245}, "sites": [["Zn", "2b", "1/3", "2/3", 0], ["S", "2b", "1/3", "2/3", 0.3743]], "relaxed_in": "r²SCAN", "starting_structure": "a measured one from the Crystallography Open Database"}, "ground_state": {"method": "r²SCAN", "program": "our DFT code", "energy_above_hull_meV_per_atom": 0, "magnetic_order": "none"}, "notes_on_the_results": {"notes": ["Aligned by the mean electrostatic potential, HSE06's valence-band top lies 0.46 eV below r²SCAN's, and its conduction-band bottom 0.20 eV above r²SCAN's, whose gap is 2.78 eV with the supercell's settings. The chemical potentials are bounded by the crystal's competing phases, calculated in our DFT code with r²SCAN at 0 K. Any lower form of its own formula is ignored.", "With r²SCAN, VASP also relaxed the defects that come within 0.2 eV of setting a limit in a larger supercell, of 96 atoms whose images lie 12.5 Å apart, and corrected them likewise. That changed their energies by +0.06 eV for the S vacancy (2+), +0.04 eV for interstitial Zn (2+) and +0.03 eV for the Zn vacancy (2−). The results include those changes, while the structures and the other defects' energies are the first cell's. The first cell alone gave a p-type limit of −0.42 eV and an n-type limit of 0.22 eV. In our tests, doubling the cell once more moved such defects' pinning levels by 0.03 eV on average, either way, and by 0.16 at most.", "p-type limit: −0.45 eV, counted from the valence-band top into the gap, and so inside the band. Only with the Fermi level there would the S vacancy (2+) cost nothing. In a gap this wide, the error in that edge leaves it open whether p-type doping is hindered. This is in the growth that favours p-type doping most, with chemical potentials, counted from the elements at 0 K, of −1.96 eV for Zn and 0.00 eV for S, in equilibrium with elemental S.", "In that growth, with the Fermi level at the valence-band top, the formation energies, in the order in which the donors would pin it, are 0.89 eV for the S vacancy (2+), 1.09 eV for interstitial Zn (2+), 1.48 eV for S on Zn (2+), 4.56 eV for Zn on S (4+), 3.93 eV for Zn on S (3+, spin 1/2), 1.72 eV for S on Zn (+, spin 1/2), 3.45 eV for Zn on S (2+), 2.85 eV for the S vacancy (+, spin 1/2), 3.02 eV for interstitial Zn (+, spin 1/2) and 5.18 eV for Zn on S (+, spin 1/2). Where a defect costs more at a greater charge, by these energies it never takes that charge with the Fermi level in the gap. Around the S vacancy (2+), its 4 nearest Zn (at first 2.33 Å away) move about 0.6 Å outwards.", "n-type limit: 0.20 eV, counted from the conduction-band bottom into the gap. With the Fermi level there, the Zn vacancy (2−) costs nothing. This is in the growth that favours n-type doping most, with chemical potentials, counted from the elements at 0 K, of 0.00 eV for Zn and −1.96 eV for S, in equilibrium with elemental Zn.", "In that growth, with the Fermi level at the conduction-band bottom, the formation energies, in the order in which the acceptors would pin it, are −0.40 eV for the Zn vacancy (2−), 1.18 eV for the S vacancy (2−), 2.09 eV for the S vacancy (3−, spin 1/2), 2.92 eV for Zn on S (3−, spin 1/2), 3.94 eV for Zn on S (4−), 2.47 eV for Zn on S (2−), 1.65 eV for the S vacancy (−, spin 1/2), 3.44 eV for interstitial S (2−), 2.36 eV for the Zn vacancy (−, spin 1/2), 2.53 eV for Zn on S (−, spin 1/2) and 4.37 eV for interstitial S (−, spin 1/2). Where a defect costs more at a greater charge, by these energies it never takes that charge with the Fermi level in the gap. Around the Zn vacancy (2−), its 4 nearest S (at first 2.33 Å away) move about 0.05 Å inwards.", "HSE06 often falls short in a gap this wide. DD-RSH-CAM, a hybrid whose exact exchange follows the crystal's screening in r²SCAN, puts the band edges 4.2 eV apart, by our DFT code and without spin–orbit coupling. With its edges in place of HSE06's, the same defects would give a p-type limit of 0.00 eV and an n-type limit of 0.47 eV. In our tests on four oxides and nitrides, published n-type limits lay within about 0.2 eV of DD-RSH-CAM's, and three p-type ones between the two hybrids'.", "S on Zn (4+) and S on Zn (3+) are left out, since each doesn't hold that charge here, and takes electrons from the valence band or from distant atoms. Whether a defect holds a charge was tested only in PBEsol or r²SCAN, so a state that is left out might be held with the Fermi level between r²SCAN's band edge and HSE06's. The p-type limit lies beyond r²SCAN's own band edge, so such a state could pin the Fermi level sooner. A hole or an electron in a wide orbital that is made of a band's own states is taken to move with that band's edge from r²SCAN to HSE06. The formation energies above include that change, which is 0.46 eV for the Zn vacancy (−, spin 1/2).", "Another form of this crystal is 3 meV per atom lower, so this one may be unstable to a distortion that this supercell can't hold."]}, "run_times": {"this_property": ["Our DFT code, r²SCAN single point (4 atoms, 144 k-points): 4 s on 4 vCPUs (Intel Xeon 6975P-C).", "Our DFT code, HSE06 single point (4 atoms, 144 k-points): 5 s on 16 vCPUs (AMD EPYC).", "Our DFT code, r²SCAN single point with band energies (4 atoms, 320 k-points, bands at 4 k-points): 2 s on 4 vCPUs (AMD EPYC 9R45).", "Our DFT code, r²SCAN DFPT Γ-point phonons, permittivity and Born charges with their ground state (4 atoms, 245 k-points, further k-points of its own for the field's response): 39 s on 4 vCPUs (Intel Xeon Platinum 8488C).", "pydefect, finite-size charge corrections, 56 runs: 2 to 3 s each on 4 vCPUs, summing to 2.3 min.", "Our DFT code, r²SCAN DFPT permittivity and Born charges with their ground state (4 atoms, 245 k-points, further k-points of its own for the field's response): 11 s on 4 vCPUs (Intel Xeon 6975P-C).", "Our DFT code, RPA@r²SCAN dielectric matrix at one q-point with its ground state (4 atoms, 2×2×2 k-mesh, 703 empty bands, 150 eV screening cutoff): 4 s on 4 vCPUs (AMD EPYC).", "Our DFT code, DD-RSH-CAM single point (4 atoms, 144 k-points): 20 s on 16 vCPUs (AMD EPYC).", "Its runs, timed or not, include those on the perfect crystal, and any on an element, but not those behind its hull of competing phases."]}}